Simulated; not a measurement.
{"formula": "SrCrF4", "space_group": "C2/c", "property": "band gap", "method": {"name": "HSE06, without phonons or spin–orbit coupling", "program": "dft", "known_error": "In our tests on 44 magnetic insulators of 3d metals, HSE06 missed the measured gap, mostly an edge of absorption, by 0.7 eV on average, and was usually too wide."}, "notes": ["The least direct gap is taken within one spin.", "Excitations within a partly filled d shell can absorb light far below this gap.", "Coordinates of k are in the reciprocal axes of the conventional cell.", "The remaining notes are on the crystal's structure and ground state.", "r²SCAN+U can choose the wrong magnetic order, or give one to a crystal that really has none."], "caution": "The crystal's structure or ground state is in some doubt; see the notes after the results.", "values": {"band_gap_eV": 4.41, "gap_type": "between opposite spins", "valence_top_at": "zone-boundary point k = (0, 1, 0)", "conduction_bottom_at": "Γ", "least_direct_gap_eV": 4.78, "least_direct_gap_at": "Γ", "sizes_of_the_largest_moments_within_atomic_spheres_μB": {"Cr": 3.11}}, "structure": {"cell": {"a": 7.171, "b": 11.205, "c": 5.627, "beta": 128.79}, "sites": [["Sr", "4e", 0, 0.1271, 0.25], ["Cr", "4e", 0, 0.6159, 0.25], ["F", "8f", 0.1674, 0.265, 0.6842], ["F", "8f", 0.2293, 0.4989, 0.2903]], "relaxed_in": "r²SCAN+U (U = 1 eV on Cr)", "starting_structure": "a calculated one from the Alexandria database"}, "ground_state": {"method": "r²SCAN+U", "program": "dft", "energy_above_hull_meV_per_atom": 37, "band_gap_eV": 2.98, "magnetic_order": "ferromagnetic"}, "notes_on_the_results": {"notes": ["The valence top is in the majority spin, and the conduction bottom in the other.", "The remaining notes are on the crystal's structure and ground state.", "The crystal lies 37 meV per atom above another structure of this formula, a measured one (COD 1534091) in space group I4/mcm.", "The lowest calculated mixture of competing phases rests on the fitted energy of Cr, with which that metal's compounds are usually off by 0.1 eV for each of its atoms, and seldom by over 0.3. Alloys and other metal-rich compounds of Cr are left out in r²SCAN+U, and one of them might lower the mixture."]}, "run_times": {"this_property": ["HSE06 single point with band energies (12 atoms, 40 k-points, bands at 7 k-points, spin-polarised): 31 s on 16 vCPUs (Intel Xeon)."]}}